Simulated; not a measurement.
{"formula": "RbNa5Te3", "space_group": "Cmcm", "property": "orbital make-up of the electronic states", "method": {"name": "r²SCAN+rVV10, with Löwdin's projections of the states", "program": "our DFT code", "known_error": "In our tests on 61 crystals, our DFT code and VASP agreed within 0.05 eV on a centre and 1 point on a share nine times in ten, but another choice of orbitals often changes a share by 10 to 60% of itself, and typically moves a centre by 0.1 eV, or by 0.3 for an early metal's d and 0.7 for a metal's p."}, "notes": ["Our DFT code projects the states on free atoms' orbitals, made orthogonal by Löwdin's method, and our own script averages over energy, so counts and shares are approximate.", "A shell's centre is the mean energy of the middle 80% of its filled states, over all its element's atoms, and its marks are the means around their 10% and 90% points. Its count includes its share of the bonds, so a formally empty shell has one too.", "Energies are from the valence-band top, and states are counted down to −17 eV. A shell may have gaps between its marks, so its centre is a mean and needn't be a level. Weight in a distant band can pull a mark far out, and the centre too.", "The shares of the highest filled and the lowest empty state are means over any states that are degenerate with them. Those within 0.3 eV can differ, since a flatter band nearby can outweigh that state.", "These states are calculated without spin–orbit coupling, which would split Rb 4p and Te 5p.", "The remaining notes are on the crystal's structure and ground state.", "The gap in r²SCAN+rVV10 is typically 20 to 30% too narrow, by our tests.", "With spin–orbit coupling a gap in r²SCAN+rVV10 is usually too narrow, so it needn't be nearer the real one than the gap without."], "caution": "Some of these results are doubtful; see the notes after them.", "structure": {"cell": {"a": 5.002, "b": 16.757, "c": 14.173}, "sites": [["Rb", "4c", 0, 0.1505, 0.25], ["Na", "4a", 0, 0, 0], ["Na", "8f", 0, 0.1929, 0.5653], ["Na", "8f", 0, 0.4559, 0.1391], ["Te", "4c", 0, 0.9128, 0.25], ["Te", "8f", 0, 0.3744, 0.5531]], "relaxed_in": "r²SCAN+rVV10", "starting_structure": "a calculated one from the Alexandria database"}, "values": {"filled_shells": {"Rb 4p": {"electrons_per_atom": 6.0, "centre_eV": -10.84, "lower_mark_eV": -10.9, "upper_mark_eV": -10.8}, "Te 5s": {"electrons_per_atom": 1.8, "centre_eV": -9.24, "lower_mark_eV": -9.4, "upper_mark_eV": -9.1}, "Te 5p": {"electrons_per_atom": 5.3, "centre_eV": -0.76, "lower_mark_eV": -1.7, "upper_mark_eV": -0.2}}, "shares_within_0.3_eV_of_the_valence_band_top_percent": {"Te 5p": 97, "the rest": 3}, "shares_within_0.3_eV_of_the_conduction_band_bottom_percent": {"Te 5s": 26, "Te 5p": 6, "the rest": 69}, "shares_of_the_highest_filled_state_percent": {"Te 5p": 98, "the rest": 2}, "shares_of_the_lowest_empty_state_percent": {"Te 5s": 28, "the rest": 72}}, "ground_state": {"method": "r²SCAN+rVV10", "program": "our DFT code", "energy_above_hull_meV_per_atom": 38, "magnetic_order": "none"}, "notes_on_the_results": {"notes": ["The highest energy at which Rb 4p holds most of the states is −10.75 eV, and the next band begins 1.20 eV above that.", "The rest of the states lies in shells that aren't named, such as most elements' outer s, or in no orbital, as between the atoms. At the conduction-band bottom it is so large that the named shells are a poor description. Most metals' empty p shells aren't projected on, so their neighbours' counts and shares take in part of that weight."]}, "run_times": {"this_property": ["Our DFT code, r²SCAN+rVV10 single point with density of states (18 atoms, 108 k-points, 576-point k-mesh for the density of states): 84 s on 16 vCPUs (Intel Xeon)."]}}